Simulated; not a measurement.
{"formula": "Ca3C3Cl2", "space_group": "Cmcm", "property": "band gap", "method": {"name": "HSE06, without phonons or spin–orbit coupling, but for the values that name the coupling", "program": "dft", "known_error": "In our tests on 150 semiconductors to which it gave 1 to 4 eV, HSE06 missed the measured gap by 0.3 eV on average, and was up to about 1 eV too narrow in ionic ones."}, "notes": ["Coordinates of k are in the reciprocal axes of the conventional cell."], "structure": {"cell": {"a": 3.835, "b": 13.404, "c": 11.508}, "sites": [["Ca", "4c", 0, 0.1215, 0.25], ["Ca", "8f", 0, 0.3438, 0.0611], ["C", "4c", 0, 0.7428, 0.25], ["C", "8f", 0, 0.2671, 0.6353], ["Cl", "4a", 0, 0, 0], ["Cl", "4c", 0, 0.4709, 0.25]], "relaxed_in": "r²SCAN", "starting_structure": "a calculated one from the Materials Project"}, "values": {"band_gap_eV": 2.0, "gap_type": "indirect", "valence_top_at": "Γ", "conduction_bottom_at": "zone-boundary point k = (0, 1, 0)", "least_direct_gap_eV": 2.08, "least_direct_gap_at": "zone-boundary point k = (0, 1, 0)", "band_gap_with_spin_orbit_eV": 2.0}, "ground_state": {"method": "r²SCAN", "program": "dft", "energy_above_hull_meV_per_atom": 0, "band_gap_eV": 1.54, "magnetic_order": "none"}, "notes_on_the_results": {"notes": ["Spin–orbit coupling doesn't change the gap in r²SCAN on this structure, and so is taken not to change HSE06's."]}, "run_times": {"this_property": ["HSE06 single point with band energies (16 atoms, 48 k-points, bands at 1 k-point): 29 s on 16 vCPUs (AMD EPYC).", "r²SCAN+SOC single point with band energies (16 atoms, 40 k-points, with a search for the band edges over many further k-points): 19 s on 16 vCPUs (AMD EPYC).", "Together these used 13 vCPU-minutes.", "Of these, the runs added for a study of the band edges with spin–orbit coupling (methods run: r²SCAN+SOC) used 5.1 vCPU-minutes.", "A calculation may also rest on runs that weren't added for it."]}}